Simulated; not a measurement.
{"formula": "Ta2C", "space_group": "P-3m1", "property": "relaxed structure and ground state", "method": {"name": "RPBE", "program": "dft", "in_general": "The crystal is relaxed with density functional theory in a plane-wave PAW code, using RPBE, a GGA functional, with spin. DFT starts from a learned potential's guess (PET-MAD or PET-OMat) where that lies near the starting structure, and from the starting structure too where the guess goes far. A few collinear magnetic orders are tried wherever a moment survives, and the relaxation keeps the starting symmetry unless such an order lowers it. All this is at 0 K, for perfectly ordered crystals, without zero-point energy, spin–orbit coupling, a Hubbard U or long-range dispersion forces."}, "values": {"volume_Å3_per_atom": 14.15, "density_g_per_cm3": 14.63, "formation_energy_eV_per_atom": -0.597, "band_gap_eV": 0.0, "magnetic_order": "none"}, "structure": {"cell": {"a": 3.136, "c": 4.984}, "sites": [["Ta", "2d", "1/3", "2/3", 0.2526], ["C", "1a", 0, 0, 0]], "relaxed_in": "RPBE", "starting_structure": "a measured one from the Crystallography Open Database", "before_relaxation": {"space_group": "P-3m1", "cell": {"a": 3.106, "c": 4.946}, "sites": [["Ta", "2d", "1/3", "2/3", 0.252], ["C", "1a", 0, 0, 0]]}}, "measured": ["Measured at an unlisted temperature: a = 3.106 Å and c = 4.946 Å (Zeitschrift für Kristallographie - New Crystal Structures 216, 329, 2001; COD 8101059). The relaxed volume is 2.7% larger. In the measured cell, the relaxed fractional coordinates put every atom within 0.01 Å of its measured place."], "notes_on_the_results": {"notes": ["Relaxed Ta₂C: space group P-3m1, 3 atoms in the primitive cell, 14.15 Å³ per atom, 14.63 g/cm³", "Neighbours: Ta has 3 C at 2.21 Å and 12 Ta (3 at 3.06, 3 at 3.10 and 6 at 3.14 Å). C has 6 Ta at 2.21 Å [CTa₆ octahedron].", "Formation energy: −0.597 eV per atom, from bcc Ta (space group Im-3m) and graphite (space group P6_3/mmc).", "Magnetism: no moments. No lower state came from starting with parallel spins.", "Band gap (RPBE): none, so it is a metal. Its electrons could fill whole bands, but these overlap the next by at least 0.76 eV. The density of states at the Fermi level, averaged over about 0.1 eV, is 0.23 per eV per atom."]}, "run_times": {"this_calculation": ["RPBE single point, 4 runs (3 atoms): from 5 s (288 k-points, spin-polarised) to 6 s (847 k-points, spin-polarised, light settings) on 4 vCPUs (Intel Xeon), summing to 22 s.", "RPBE relaxation, 2 runs (3 atoms): 9 s (1,125 k-points, 6 steps) and 19 s (5,616 k-points, 5 steps) on 4 vCPUs (Intel Xeon).", "RPBE single point with band energies (3 atoms, 1,176 k-points, bands at 540 k-points): 5 s on 4 vCPUs (Intel Xeon).", "Together these used 3.7 vCPU-minutes."]}}